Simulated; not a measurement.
{"formula": "C15H20BrNO3", "space_group": "P2_1", "property": "orbital make-up of the electronic states", "method": {"name": "r²SCAN+rVV10, with Löwdin's projections of the states", "program": "our DFT code", "known_error": "In our tests on 61 crystals, our DFT code and VASP agreed within 0.05 eV on a centre and 1 point on a share nine times in ten, but another choice of orbitals often changes a share by 10 to 60% of itself, and typically moves a centre by 0.1 eV, or by 0.3 for an early metal's d and 0.7 for a metal's p."}, "notes": ["Our DFT code projects the states on free atoms' orbitals, made orthogonal by Löwdin's method, and our own script averages over energy, so counts and shares are approximate.", "A shell's centre is the mean energy of the middle 80% of its filled states, over all its element's atoms, and its marks are the means around their 10% and 90% points. Its count includes its share of the bonds, so a formally empty shell has one too.", "What a shell has below the lowest energy that is counted, as in the 2s bands of N, O and F, is left out, so its count can be short.", "Energies are from the valence-band top, and states are counted down to −12 eV. A shell may have gaps between its marks, so its centre is a mean and needn't be a level. Weight in a distant band can pull a mark far out, and the centre too.", "The shares of the highest filled and the lowest empty state are means over any states that are degenerate with them. Those within 0.3 eV can differ, since a flatter band nearby can outweigh that state.", "The rest of the states lies in shells that aren't named, such as most elements' outer s, or in no orbital, as between the atoms.", "These states are calculated without spin–orbit coupling, which would split Br 4p.", "The remaining notes are on the crystal's structure and ground state.", "In a crystal of molecules, the gap in r²SCAN+rVV10 was typically 35 to 45% narrower than by G₀W₀ in our tests."], "structure": {"cell": {"a": 8.252, "b": 10.349, "c": 8.891, "beta": 107.94}, "sites": [["C", "2a", 0.0041, -0.0004, 0.2474], ["C", "2a", 0.0539, 0.4373, 0.9143], ["C", "2a", 0.0474, 0.5879, 0.3491], ["C", "2a", 0.0578, 0.8708, 0.6355], ["C", "2a", 0.0856, 1, 0.6778], ["C", "2a", 0.1082, 0.3299, 0.4378], ["C", "2a", 0.1947, 0.0256, 0.3006], ["C", "2a", 0.2121, 0.5462, 0.4269], ["C", "2a", 0.2219, 0.8572, 0.1088], ["C", "2a", 0.2432, 0.4173, 0.473], ["C", "2a", 0.298, 0.3545, 0.1016], ["C", "2a", 0.2931, 0.9059, 0.2797], ["C", "2a", 0.3124, 0.7392, 0.0754], ["C", "2a", 0.4212, 0.3681, 0.5444], ["C", "2a", 0.4654, 0.5355, 0.7535], ["H", "2a", 0.0297, 0.4335, 0.6712], ["H", "2a", 0.0228, 0.6866, 0.3078], ["H", "2a", 0.0419, 0.5042, 1.0076], ["H", "2a", 0.0665, 0.5895, 0.7555], ["H", "2a", 0.1638, 0.8041, 0.6566], ["H", "2a", 0.1334, 0.2296, 0.4716], ["H", "2a", 0.2238, 0.277, 0.1316], ["H", "2a", 0.2229, 0.105, 0.2314], ["H", "2a", 0.24, 0.056, 0.424], ["H", "2a", 0.2282, 0.9352, 0.0267], ["H", "2a", 0.254, 0.7063, 0.9541], ["H", "2a", 0.3096, 0.434, 0.1854], ["H", "2a", 0.2752, 0.8285, 0.3566], ["H", "2a", 0.3169, 0.6145, 0.4495], ["H", "2a", 0.3065, 0.6605, 0.1556], ["H", "2a", 0.3321, 0.5207, 0.7424], ["H", "2a", 0.4246, 0.3195, 0.1094], ["H", "2a", 0.446, 0.7621, 0.092], ["H", "2a", 0.4845, 0.6309, 0.7091], ["H", "2a", 0.4641, 0.0301, 0.1209], ["O", "2a", 0.0468, 0.8253, 0.0822], ["O", "2a", 0.2212, 0.3976, 0.9437], ["O", "2a", 0.4685, 0.2738, 0.4836], ["N", "2a", 0.4757, 0.9326, 0.3294], ["Br", "2a", 0.3119, 0.0608, 0.7702]], "relaxed_in": "r²SCAN+rVV10", "starting_structure": "a measured one from the Crystallography Open Database"}, "values": {"filled_shells": {"C 2p": {"electrons_per_atom": 2.8, "centre_eV": -4.97, "lower_mark_eV": -9.0, "upper_mark_eV": -1.7}, "H 1s": {"electrons_per_atom": 0.7, "centre_eV": -5.1, "lower_mark_eV": -9.5, "upper_mark_eV": -2.2}, "O 2p": {"electrons_per_atom": 4.5, "centre_eV": -3.22, "lower_mark_eV": -7.7, "upper_mark_eV": -0.5}, "N 2p": {"electrons_per_atom": 3.1, "centre_eV": -4.26, "lower_mark_eV": -8.6, "upper_mark_eV": -0.1}, "Br 4p": {"electrons_per_atom": 5.0, "centre_eV": -2.48, "lower_mark_eV": -5.7, "upper_mark_eV": -1.0}}, "shares_within_0.3_eV_of_the_valence_band_top_percent": {"O 2p": 37, "N 2p": 30, "C 2p": 21, "H 1s": 9, "Br 4p": 1, "the rest": 3}, "shares_within_0.3_eV_of_the_conduction_band_bottom_percent": {"C 2p": 80, "O 2p": 6, "N 2p": 3, "Br 4p": 2, "H 1s": 2, "the rest": 6}, "shares_of_the_highest_filled_state_percent": {"O 2p": 36, "N 2p": 32, "C 2p": 21, "H 1s": 8, "the rest": 3}, "shares_of_the_lowest_empty_state_percent": {"C 2p": 80, "O 2p": 6, "N 2p": 3, "Br 4p": 2, "H 1s": 2, "the rest": 7}}, "ground_state": {"method": "r²SCAN+rVV10", "program": "our DFT code", "energy_above_hull_meV_per_atom": 202, "magnetic_order": "none"}, "notes_on_the_results": {"notes": ["The remaining notes are on the crystal's structure and ground state.", "Its volume ends 8% smaller than in the measured structure from which it began. The calculation leaves out thermal and zero-point expansion."]}, "run_times": {"this_property": ["Our DFT code, r²SCAN+rVV10 single point with density of states (80 atoms, 36 k-points, 294-point k-mesh for the density of states): 11 min on 16 vCPUs (Intel Xeon)."]}}